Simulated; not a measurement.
{"formula": "La2Y3Co2", "space_group": "C2/m", "property": "electric field gradients and quadrupole couplings", "method": {"name": "r²SCAN", "program": "dft", "known_error": "In our tests on 74 crystals, none a known magnet or with a U, 83 quadrupole couplings lay typically 10% from the measured ones, but small ones can be far off, and in four salts with nearly degenerate d orbitals Fe's Mössbauer splittings were mostly 1.6 to 3 times too large."}, "notes": ["The gradients are for atoms at rest. Vzz is the tensor's principal value of largest size. A coupling is the size of eQVzz/h, for the isotope's tabulated quadrupole moment Q (Stone, IAEA, INDC(NDS)-0833, 2021). A site's number counts its element's sites in the structure's order.", "The gradients are those of the magnetic state, whose order, uneven filling of the orbitals or slight distortion can give a site a gradient or an asymmetry that the structure's symmetry forbids. Where it makes a site's atoms differ, the largest is given. An NQR line leaves out the hyperfine field of that order, which would split it.", "The remaining notes are on the crystal's structure and ground state.", "r²SCAN puts the magnetic metals Cr, Fe and Co too low in energy beside many of their compounds, so one that has been made can seem unstable, most of all where that element is among its competing phases."], "caution": "Some of these results are doubtful; see the notes after them.", "values": {"sites": {"La": {"Vzz_1e21_V_per_m2": 11.5, "asymmetry": 0.1, "isotope": "139La", "quadrupole_coupling_size_MHz": 57.2, "highest_NQR_line_MHz": 12.3}, "Y1": {"Vzz_1e21_V_per_m2": 12.2, "asymmetry": 0.26}, "Y2": {"Vzz_1e21_V_per_m2": -1.91, "asymmetry": 0.47}, "Co": {"Vzz_1e21_V_per_m2": 8.72, "asymmetry": 0.07, "Vzz_axis": "towards a neighbouring La", "isotope": "59Co", "quadrupole_coupling_size_MHz": 88.6, "highest_NQR_line_MHz": 19.0}}}, "structure": {"cell": {"a": 12.775, "b": 4.001, "c": 9.302, "beta": 121.52}, "sites": [["La", "4i", 0.4074, 0, 0.6058], ["Y", "2a", 0, 0, 0], ["Y", "4i", 0.206, 0, 0.8161], ["Co", "4i", 0.4216, 0, 0.1281]], "relaxed_in": "r²SCAN", "starting_structure": "a calculated one from the Alexandria database"}, "ground_state": {"method": "r²SCAN", "program": "dft", "energy_above_hull_meV_per_atom": 75, "magnetic_order": "ferromagnetic", "kind_of_order_is_decided_in_this_method": false}, "notes_on_the_results": {"notes": ["By Löwdin's projections, Co's d orbitals hold 8.03 electrons, and dxy + dx²−y² − (dxz + dyz)/2 − dz² is +0.10, with z along the axis of Vzz. These counts move charge from anions to cations, so they compare only between sites with like neighbours, and to about 0.03 electron. A positive imbalance makes Vzz more positive, but uneven p orbitals, which aren't counted, often outweigh it.", "At La, Y1 and Y2, a coarser mesh of k-points may change the gradient by up to a quarter, or by 0.04 × 10²¹ V/m² where it is small.", "The remaining notes are on the crystal's structure and ground state.", "The magnetic order is undecided, since the lowest states are too close to rank with confidence. DFT often gives a metal weak moments that the real one lacks, so this one's may not be real."]}, "run_times": {"this_property": ["r²SCAN single point with electric field gradients, 2 runs (7 atoms, spin-polarised): 88 s (960 k-points) and 5.5 min (2,112 k-points) on 16 vCPUs (AMD EPYC).", "r²SCAN single point (7 atoms, 432 k-points, spin-polarised): 80 s on 16 vCPUs (AMD EPYC).", "Together these used 2.2 vCPU-hours."]}}